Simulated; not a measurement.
{"formula": "MnNi6Ga5", "space_group": "Cmmm", "property": "magnetic moments under pressure", "method": {"name": "r²SCAN, from cells of slightly less and more volume with the shape and atoms relaxed, at 0 K", "program": "dft", "known_error": "In our tests of r²SCAN on three strongly magnetic metals, the net moment's fall with pressure was within 12% of the measured one in two of them, but three times too small in YFe₂, and in 29 crystals whose d ln m/d ln V was 1 or more, another meta-GGA found no magnetic order in half, and typically differed by a factor of two in the rest."}, "notes": ["The remaining notes are on the crystal's structure and ground state.", "r²SCAN can give a metal moments that are too large, or that the real one lacks, and can choose the wrong order."], "values": {"log_moment_slope_with_log_volume": 0.38, "hydrostatic_bulk_modulus_GPa": 171}, "structure": {"cell": {"a": 4.082, "b": 12.285, "c": 5.73}, "sites": [["Mn", "2a", 0, 0, 0], ["Ni", "4l", 0, 0.5, 0.2608], ["Ni", "8n", 0, 0.1714, 0.2497], ["Ga", "2d", 0, 0, 0.5], ["Ga", "4i", 0, 0.3398, 0], ["Ga", "4j", 0, 0.3338, 0.5]], "relaxed_in": "r²SCAN", "starting_structure": "a calculated one from the Alexandria database"}, "ground_state": {"method": "r²SCAN", "program": "dft", "energy_above_hull_meV_per_atom": 31, "magnetic_order": "antiferromagnetic"}, "notes_on_the_results": {"notes": ["With 2% less and more volume (steps of 0.02 in ln V), and the shape and atoms relaxed, in the same magnetic order, the pressure changes by +3.58 and −3.25 GPa, which is a bulk modulus of 171 GPa. Each 1% of volume changes a by 0.34%, b by 0.35% and c by 0.31%.", "The integral of the spin density's size, which is 0.46 μB per atom, changes by −0.79% when squeezed and by +0.73% when stretched, so d ln m/d ln V is 0.38."]}, "run_times": {"this_property": ["r²SCAN relaxation in a fixed cell, 8 runs (24 atoms, 288 k-points, spin-polarised): from 65 s (3 steps) to 2.0 min (4 steps) on 16 vCPUs (Intel Xeon), summing to 12 min."]}}